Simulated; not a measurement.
{"formula": "Na4La2Br9", "space_group": "P-3c1", "property": "electric field gradients and quadrupole couplings", "method": {"name": "r²SCAN+rVV10", "program": "dft", "known_error": "In our tests on 74 crystals, none a known magnet or with a U, 83 quadrupole couplings lay typically 10% from the measured ones, but small ones can be far off, and in four salts with nearly degenerate d orbitals Fe's Mössbauer splittings were mostly 1.6 to 3 times too large."}, "notes": ["The gradients are for atoms at rest. Vzz is the tensor's principal value of largest size. A coupling is the size of eQVzz/h, for the isotope's tabulated quadrupole moment Q (Stone, IAEA, INDC(NDS)-0833, 2021). A site's number counts its element's sites in the structure's order.", "The gradients are those of the magnetic state, whose order, uneven filling of the orbitals or slight distortion can give a site a gradient or an asymmetry that the structure's symmetry forbids. Where it makes a site's atoms differ, the largest is given. An NQR line leaves out the hyperfine field of that order, which would split it.", "The remaining notes are on the crystal's structure and ground state.", "r²SCAN+rVV10 can choose the wrong magnetic order, or give one to a crystal that really has none."], "caution": "Some of these results are doubtful; see the notes after them.", "structure": {"cell": {"a": 7.467, "c": 19.702}, "sites": [["Na", "4d", "1/3", "2/3", 0.0136], ["Na", "4d", "1/3", "2/3", 0.3246], ["La", "4c", 0, 0, 0.1564], ["Br", "6f", 0.3259, 0, 0.25], ["Br", "12g", 0.0218, 0.3578, 0.9162]], "relaxed_in": "r²SCAN+rVV10", "starting_structure": "a calculated one from the Alexandria database"}, "values": {"sites": {"Na1": {"Vzz_1e21_V_per_m2": 0.127, "asymmetry": 0.0, "isotope": "23Na", "quadrupole_coupling_size_MHz": 0.319, "highest_NQR_line_MHz": 0.159}, "Na2": {"Vzz_1e21_V_per_m2": 0.05, "asymmetry": 0.0, "isotope": "23Na", "quadrupole_coupling_size_MHz": 0.125, "highest_NQR_line_MHz": 0.063}, "La": {"Vzz_1e21_V_per_m2": -2.43, "asymmetry": 0.0, "isotope": "139La", "quadrupole_coupling_size_MHz": 12.1, "highest_NQR_line_MHz": 2.59}, "Br1": {"Vzz_1e21_V_per_m2": -5.13, "asymmetry": 0.15, "Vzz_axis": "at 74° to its shortest bond (to Na)", "isotope": "79Br", "quadrupole_coupling_size_MHz": 38.3, "highest_NQR_line_MHz": 19.2}, "Br2": {"Vzz_1e21_V_per_m2": -6.09, "asymmetry": 0.81, "Vzz_axis": "at 83° to its shortest bond (to Na)", "isotope": "79Br", "quadrupole_coupling_size_MHz": 45.4, "highest_NQR_line_MHz": 25.1}}}, "ground_state": {"method": "r²SCAN+rVV10", "program": "dft", "energy_above_hull_meV_per_atom": 59, "magnetic_order": "ferromagnetic", "kind_of_order_is_decided_in_this_method": false}, "notes_on_the_results": {"notes": ["By Löwdin's projections, Br1's p orbital along the axis of Vzz holds 1.87 electrons, and the two across it 1.81 each on average; Br2's p orbital along the axis of Vzz holds 1.91 electrons, and the two across it 1.84 each on average. These counts move charge from anions to cations, so they compare only between sites with like neighbours, and to about 0.03 electron. In our tests an imbalance of under 0.2 electron followed the gradient poorly.", "Where the asymmetry is near 1, Vzz's sign and axis say little.", "The remaining notes are on the crystal's structure and ground state.", "The magnetic order is undecided, since the lowest states are too close to rank with confidence.", "The gap depends on the order: in r²SCAN+rVV10 and on the same k-points, another state, with opposed spins and no net moment, has a gap that is 0.05 eV wider.", "Where a spin is spread over several atoms, as here, the gap in r²SCAN+rVV10 was typically about half of HSE06's in our tests."]}, "run_times": {"this_property": ["r²SCAN+rVV10 single point with electric field gradients (30 atoms, 50 k-points, spin-polarised): 26 s on 16 vCPUs (AMD EPYC).", "r²SCAN+rVV10 single point (30 atoms, 50 k-points, spin-polarised): 1.9 min on 16 vCPUs (Intel Xeon).", "Together these used 37 vCPU-minutes."]}}